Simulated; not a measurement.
{"formula": "CaAsP", "space_group": "C2", "property": "band gap under pressure", "method": {"name": "r²SCAN, from cells of slightly less and more volume with the shape and atoms relaxed, at 0 K", "program": "dft", "known_error": "In our tests of r²SCAN on nine mostly stiff crystals without moments, the gap's dE/d ln V was on average 1.0 eV from the measured one and its dE/dP 7 meV per GPa, though a soft crystal's error per GPa can be many times that."}, "caution": "Some of these results are doubtful; see the notes after them.", "structure": {"cell": {"a": 5.519, "b": 9.567, "c": 5.728, "beta": 114.66}, "sites": [["Ca", "2a", 0, 0, 0], ["Ca", "2b", 0, 0.265, 0.5], ["As", "4c", 0.0989, 0.5262, 0.2354], ["P", "4c", 0.0879, 0.7419, 0.7132]], "relaxed_in": "r²SCAN", "starting_structure": "a calculated one from the Alexandria database"}, "values": {"gap_slope_with_pressure_meV_per_GPa": -42.6, "gap_slope_with_log_volume_eV": 1.77, "least_direct_gap_slope_with_log_volume_eV": 0.89, "hydrostatic_bulk_modulus_GPa": 41.6}, "ground_state": {"method": "r²SCAN", "program": "dft", "energy_above_hull_meV_per_atom": 60, "band_gap_eV": 0.67, "magnetic_order": "none"}, "notes_on_the_results": {"notes": ["With 2% less and more volume (steps of 0.02 in ln V), and the shape and atoms relaxed, the pressure changes by +0.87 and −0.79 GPa, which is a bulk modulus of 41.6 GPa. Each 1% of volume changes a by 0.14%, b by 0.36% and c by 0.34%, and the angles too.", "The r²SCAN gap changes by −37 meV when squeezed and by +34 meV when stretched, so dE/d ln V is 1.77 eV and dE/dP is −42.6 meV per GPa.", "The least direct gap changes by −19 meV when squeezed and by +17 meV when stretched, so its dE/d ln V is 0.89 eV and its dE/dP is −21.5 meV per GPa.", "A slope of under 1 eV in the volume is within the method's error, so even its sign is unsure.", "The remaining notes are on the crystal's structure and ground state.", "At its size, the gap in r²SCAN is typically 20 to 40% too narrow, by our tests, and can be under half the real one."]}, "run_times": {"this_property": ["r²SCAN relaxation in a fixed cell, 7 runs (6 atoms, 294 k-points): from 6 s (3 steps) to 22 s (4 steps) on 16 vCPUs, summing to 99 s.", "r²SCAN single point with band energies, 3 runs (6 atoms, 180 k-points): from 12 s (bands at 70 k-points) to 14 s (bands at 82 k-points) on 4 vCPUs (Intel Xeon), summing to 39 s.", "Together these used 29 vCPU-minutes."]}}